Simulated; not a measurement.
{"formula": "PtIn6Ge2O9", "space_group": "Fm-3m", "property": "doping limits", "method": {"name": "r²SCAN supercells of the charged native defects, at one k-point, corrected for their size, and set against HSE06's band edges", "program": "VASP 6.6.1, with our DFT code for the band edges and the permittivity, and pydefect 0.10.1 for the correction", "known_error": "Where two crystals' limits differed by 0.75 eV or more, the one with the lower value had reached the higher measured carrier density in 26 of 26 p-type pairs, mostly against three oxides, and 36 of 47 n-type ones, and in wide gaps the limits can be too hopeful by 0.7 eV or more."}, "notes": ["A limit is the Fermi level at which the first of these native defects costs nothing, and says nothing of whether a dopant dissolves or is shallow.", "The remaining notes are on the crystal's structure and ground state.", "The gap of an oxide of Zn, Cd, In or tetravalent Sn in r²SCAN is often half the real one."], "values": {"host_band_gap_eV": 2.55, "p_type_limit_above_valence_band_eV": 0.78, "n_type_limit_below_conduction_band_eV": -0.09, "growth_for_these_limits": "the best for each doping"}, "structure": {"cell": {"a": 10.1}, "sites": [["Pt", "4a", 0, 0, 0], ["In", "24e", 0.2615, 0, 0], ["Ge", "8c", 0.25, 0.25, 0.25], ["O", "4b", 0.5, 0.5, 0.5], ["O", "32f", 0.3504, 0.3504, 0.3504]], "relaxed_in": "r²SCAN", "starting_structure": "a measured one from the Crystallography Open Database"}, "ground_state": {"method": "r²SCAN", "program": "our DFT code", "energy_above_hull_meV_per_atom": 0, "magnetic_order": "none"}, "notes_on_the_results": {"notes": ["The limits are from vacancies of Pt, In, Ge and O; the vacancy of a whole GeO₄ ion; interstitial Pt, In, Ge and O; the antisites O on Pt, O on Ge, O on In, Pt on O, Pt on In, Ge on O, Ge on In, In on O, Pt on Ge, Ge on Pt, In on Pt and In on Ge. Net charges are in brackets, with any spin. With its electrons paired, each is taken at its usual charges, or, if it has none, at growing charges of both signs, up to one that is too great for it, and beyond 4 only as far as its ions' full charges lead. Unpaired electrons are tried where one of those states has a level for them. A listed state needn't be the defect's stable one anywhere in the gap, and at a high charge may include carriers that the host traps beside it. No molecular ion was calculated as an interstitial. The supercell has 72 atoms, and its images lie 10.1 Å apart. There, at one mean-value k-point, away from Γ, VASP relaxed 179 defect structures with PBEsol, and then, with r²SCAN, each defect's best at each charge that it held. A relaxation stops, often at its first step in the second functional, once it is predicted to gain under 4 meV more in the first or 8 meV in the second, and that gain is counted. One that runs out of steps may have up to 50 meV left. The size correction (after Kumagai and Oba) uses a static permittivity of 18.4.", "Aligned by the mean electrostatic potential, HSE06's valence-band top lies 0.32 eV below r²SCAN's, and its conduction-band bottom 0.22 eV above r²SCAN's, whose gap is 2.01 eV with the supercell's settings. These values leave out spin–orbit coupling, which narrows the ground state's gap by 0.09 eV. In compounds of Pt, HSE06's gap may err either way, and the limits with it, which we haven't checked. The chemical potentials are bounded by the crystal's competing phases, calculated in our DFT code with r²SCAN at 0 K, and by O₂ at 1000 K and 1 bar, with free energies from CODATA and the NIST-JANAF tables. Any lower form of its own formula is ignored.", "p-type limit: 0.78 eV, counted from the valence-band top into the gap. With the Fermi level there, the O vacancy (2+) costs nothing. This is in the growth that favours p-type doping most, with chemical potentials, counted from the elements at 0 K, of −0.45 eV for Pt, −0.89 eV for In, −0.52 eV for Ge and −2.49 eV for O, in equilibrium with solid In₂O₃ from the Materials Project, solid In₂Ge₂O₇ from the Materials Project and solid Pt₃In₂Ge (structure by analogy). The limit depends on how stable solid Pt₃In₂Ge really is, for which only a predicted structure was used.", "In that growth, with the Fermi level at the valence-band top, the formation energies, in the order in which the donors would pin it, are −1.56 eV for the O vacancy (2+), −2.94 eV for the GeO₄ vacancy (4+), −0.40 eV for Ge on In (+), 0.11 eV for the O vacancy (+, spin 1/2), 1.06 eV for Ge on O (6+), 0.96 eV for Ge on O (4+), 1.48 eV for Ge on O (5+, spin 1/2), 1.35 eV for interstitial Ge (4+), 1.11 eV for In on O (3+), 1.12 eV for interstitial In (3+), 1.75 eV for O on Pt (4+), 1.71 eV for Pt on O (3+, spin 1/2), 1.76 eV for Ge on O (3+, spin 1/2), 2.45 eV for Pt on O (4+), 2.11 eV for O on Pt (3+, spin 1/2), 2.94 eV for interstitial Pt (4+), 2.28 eV for interstitial Ge (3+, spin 1/2), 2.31 eV for interstitial Pt (3+, spin 1/2), 1.78 eV for Pt on O (2+), 3.26 eV for O on In (3+), 3.50 eV for Pt on In (3+), 2.52 eV for interstitial Pt (2+), 2.54 eV for Ge on O (2+), 2.55 eV for interstitial Ge (2+), 2.76 eV for O on Pt (2+, spin 1), 2.85 eV for interstitial In (2+, spin 1/2), 2.97 eV for Pt on In (2+, spin 1/2), 3.04 eV for In on O (2+, spin 1/2), 3.10 eV for O on In (2+, spin 1/2), 2.56 eV for Pt on O (+, spin 1/2), 3.22 eV for O on In (+), 3.24 eV for interstitial Pt (+, spin 1/2), 3.30 eV for Pt on In (+), 3.67 eV for O on Pt (+, spin 1/2), 4.34 eV for Ge on O (+, spin 1/2), 4.34 eV for interstitial Ge (+, spin 1/2), 4.61 eV for interstitial In (+) and 4.66 eV for In on O (+). Where a defect costs more at a greater charge, by these energies it never takes that charge with the Fermi level in the gap. For a lower form of O on In (+) there is only a rough estimate from PBEsol, by which it would pin the Fermi level later. Around the O vacancy (2+), its 6 nearest In (at first 2.41 Å away) move about 0.1 Å outwards, and its 8 nearest O (at first 2.62 Å away) move about 0.15 Å inwards.", "n-type limit: −0.09 eV, counted from the conduction-band bottom into the gap, and so inside the band. Only with the Fermi level there would the Ge vacancy (4−) cost nothing. In a gap this wide, the error in that edge leaves it open whether n-type doping is hindered. This is in the growth that favours n-type doping most, with chemical potentials, counted from the elements at 0 K, of −1.02 eV for Pt, −0.40 eV for In, 0.00 eV for Ge and −2.87 eV for O, in equilibrium with elemental Ge, solid Pt₂Ge₃ from the Materials Project and solid PtIn₂ from the Materials Project.", "In that growth, with the Fermi level at the conduction-band bottom, the formation energies, in the order in which the acceptors would pin it, are 0.36 eV for the Ge vacancy (4−), 0.31 eV for In on Ge (−), 0.66 eV for the In vacancy (2−, spin 1/2), 2.13 eV for O on In (4−, spin 1/2), 1.26 eV for interstitial O (2−), 1.89 eV for O on In (3−), 4.60 eV for O on Pt (6−), 3.10 eV for the Pt vacancy (4−), 3.88 eV for O on Pt (5−, spin 1/2), 3.29 eV for O on Pt (4−), 3.98 eV for Pt on O (4−), 3.09 eV for the Pt vacancy (3−, spin 1/2), 3.29 eV for O on Pt (3−, spin 1/2), 3.85 eV for Pt on O (3−, spin 1/2), 1.30 eV for the In vacancy (−), 5.43 eV for O on Ge (4−), 2.87 eV for O on In (2−, spin 1/2), 4.42 eV for Pt on Ge (3−, spin 1/2), 3.36 eV for O on Pt (2−), 3.42 eV for Ge on O (2−), 3.55 eV for Ge on Pt (2−), 3.80 eV for Pt on O (2−), 7.87 eV for In on O (4−, spin 1/2), 6.47 eV for O on Ge (3−, spin 1/2), 2.17 eV for interstitial O (−, spin 1/2), 6.87 eV for In on O (3−), 5.09 eV for Pt on Ge (2−, spin 1), 6.51 eV for In on O (2−, spin 1/2), 3.41 eV for In on Pt (−), 3.63 eV for Ge on Pt (−, spin 1/2), 3.85 eV for Pt on O (−, spin 1/2), 7.87 eV for O on Ge (2−), 4.00 eV for Ge on O (−, spin 1/2), 4.06 eV for O on Pt (−, spin 1/2), 4.61 eV for O on In (−, spin 1), 6.05 eV for In on O (−), 6.22 eV for Pt on Ge (−, spin 1/2) and 9.49 eV for O on Ge (−, spin 1/2). Where a defect costs more at a greater charge, by these energies it never takes that charge with the Fermi level in the gap. Around the Ge vacancy (4−), its 4 nearest O (at first 1.76 Å away) move about 0.2 Å outwards.", "O on Ge (2+), O on Ge (+), Pt on O (6+), Pt on O (5+), Ge on In (3+), Ge on In (2+) and the Ge vacancy (3−) are left out, since each doesn't hold that charge here, and takes electrons from the valence band or from distant atoms. O on Ge (6−), O on Ge (5−), Ge on O (4−), Ge on O (3−), In on Pt (3−), In on Pt (2−), In on Ge (3−) and In on Ge (2−) are left out, since each doesn't hold that charge here, and gives electrons to the conduction band or to distant atoms. Whether a defect holds a charge was tested only in PBEsol or r²SCAN, so a state that is left out might be held with the Fermi level between r²SCAN's band edge and HSE06's. The n-type limit lies beyond r²SCAN's own band edge, so such a state could pin the Fermi level sooner. A hole or an electron in a wide orbital that is made of a band's own states is taken to move with that band's edge from r²SCAN to HSE06. The formation energies above include that change, which is 0.63 eV for interstitial Pt (4+), 0.63 eV for O on In (3+), 0.32 eV for O on In (2+, spin 1/2), 0.63 eV for Pt on O (4+), 0.32 eV for Pt on O (3+, spin 1/2), 0.63 eV for Pt on In (3+), 0.22 eV for Pt on O (−, spin 1/2) and 0.22 eV for In on O (4−, spin 1/2)."]}, "run_times": {"this_property": ["Our DFT code, r²SCAN single point (18 atoms, 4×4×4 k-mesh): 7 s on 4 vCPUs (AMD EPYC 9R45).", "Our DFT code, HSE06 single point with band energies (18 atoms, 4×4×4 k-mesh, bands at 1 k-point): 59 s on 16 vCPUs (AMD EPYC).", "Our DFT code, r²SCAN single point with band energies (18 atoms, 4×4×4 k-mesh, bands at 4 k-points): 13 s on 4 vCPUs (Intel Xeon Platinum 8259CL).", "Our DFT code, r²SCAN DFPT Γ-point phonons, permittivity and Born charges with their ground state (18 atoms, 4×4×4 k-mesh, further k-points of its own for the field's response): 40 s on 16 vCPUs (AMD EPYC).", "pydefect, finite-size charge corrections, 266 runs: 2 to 5 s each on 4 vCPUs (AMD EPYC), summing to 15 min.", "Its runs, timed or not, include those on the perfect crystal, and any on an element, but not those behind its hull of competing phases."]}}